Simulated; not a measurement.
{"formula": "Li2CeMnS4", "space_group": "Imma", "property": "magnetic ground state among collinear orders", "method": {"name": "r²SCAN", "program": "dft", "known_error": "On insulators without a U in our tests, it told rightly whether a magnet has a net moment or is an antiferromagnet in 124 of 135, missed measured ordered moments by 0.4 μB on average, and gave an order to 9 of 22 that really have none. Its competing phases and elements may have used any of our builds. Put on one zero, their energies agreed within 0.13 meV per atom in nine of ten, but about one magnetic run in fifty ended in another state."}, "notes": ["The moments are spins alone, and a site's is that within a sphere whose radius is about 0.4 of its atom's shortest bond.", "r²SCAN leaves the 4f electron of trivalent Ce at the Fermi level, which can make an insulator a metal. A partly filled 4f shell has several states in r²SCAN, and a calculation can end in one that is up to 0.1 eV per atom above the lowest."], "caution": "Some of these results are doubtful; see the notes after them.", "values": {"magnetic_order": "antiferromagnetic", "kind_of_order_is_decided_in_this_method": true, "net_moment_μB_per_formula_unit": 0.0, "site_moments_μB": {"Mn": [4.32, -4.32]}, "list_of_orders": [{"order": "the ground state's order (spins opposed in all of the Mn–Mn pairs at 3.73 Å and none at 6.58 Å)", "energy_meV_per_magnetic_atom": -4.8}, {"order": "spins opposed in none of the Mn–Mn pairs at 3.73 Å and all at 6.58 Å", "energy_meV_per_magnetic_atom": -3.4}, {"order": "spins opposed in none of the Mn–Mn pairs at 3.73 Å and half at 6.58 Å", "energy_meV_per_magnetic_atom": -1.9}, {"order": "spins opposed in all of the Mn–Mn pairs at 3.73 Å and half at 6.58 Å", "energy_meV_per_magnetic_atom": -1.4}, {"order": "parallel spins", "energy_meV_per_magnetic_atom": 0}]}, "structure": {"cell": {"a": 7.46, "b": 7.864, "c": 10.53}, "sites": [["Li", "4a", 0, 0, 0], ["Li", "4c", 0.25, 0.25, 0.25], ["Ce", "4b", 0, 0, 0.5], ["Mn", "4d", 0.25, 0.25, 0.75], ["S", "8h", 0, 0.0182, 0.7533], ["S", "8i", 0.2459, 0.25, 0.0006]], "relaxed_in": "r²SCAN", "starting_structure": "a calculated one from the Alexandria database"}, "ground_state": {"method": "r²SCAN", "program": "dft", "energy_above_hull_meV_per_atom": 37}, "notes_on_the_results": {"notes": ["By their coarse meshes of k-points, the list's energies can be several meV off.", "Spins are opposed in all of the Mn–Mn pairs at 3.73 Å. The spins form alternating (100) layers, 3.7 Å apart.", "This is the lowest state found from seven collinear starts. The list's distances and energies, per Mn, are from rougher runs with fewer k-points, on the structure relaxed from parallel spins. With the two compared states relaxed and with the full k-points, this state lies 5.1 meV per Mn below parallel spins. The list leaves out further states, from −1.3 up.", "Calculated moments can open a gap as narrow as this crystal's in one that is really a metal, as r²SCAN's do in TaSe₂, though a real gap may also be wider.", "Its Ce comes out tetravalent, with no moment, which is doubtful in a compound without N, O, F or Cl: in our tests Ce was trivalent in all 30 such compounds that had a gap and a measured structure, though most of their formulas ask for that. So the real crystal, if it exists, may have moments on Ce, and then a narrower gap or none, whatever the method's usual error."]}}